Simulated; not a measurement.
{"formula": "CrRh8", "space_group": "I4/mmm", "property": "phonon-limited electrical resistivity", "method": {"name": "An attempt at harmonic phonons and their coupling to each spin's electrons by linear response in PBEsol, without spin–orbit coupling", "program": "dft", "known_error": "It leaves out magnons and disorder of the spins, and in our tests it gave 0.24 to 0.79 times the measured resistivities of seven magnets that are ordered at 300 K, and Fe's current a polarisation of 21%, against 77% measured in a film (arXiv:2412.20531)."}, "notes": ["It's in PBEsol since we don't run r²SCAN's linear response on magnets.", "The remaining notes are on the crystal's structure and ground state.", "r²SCAN puts the magnetic metals Cr, Fe and Co too low in energy beside many of their compounds, so one that has been made can seem unstable, most of all where that element is among its competing phases.", "r²SCAN can give a metal moments that are too large, or that the real one lacks, and can choose the wrong order."], "structure": {"cell": {"a": 8.054, "c": 3.789}, "sites": [["Cr", "2a", 0, 0, 0], ["Rh", "8h", 0.3359, 0.3359, 0], ["Rh", "8i", 0.3311, 0, 0]], "relaxed_in": "r²SCAN", "starting_structure": "a calculated one, made by putting other elements into a structure from the Materials Project or the Crystallography Open Database and relaxing it with the learned potential PET-OMat"}, "values": {"resistivity_300K_microohm_cm": null}, "ground_state": {"method": "r²SCAN", "program": "dft", "energy_above_hull_meV_per_atom": 3, "magnetic_order": "ferrimagnetic"}, "notes_on_the_results": {"notes": ["No value is given. PBEsol loses its moments, so the response would be of another state than the ground state's. Either state may be the real one."]}, "run_times": {"this_property": ["PBEsol single point, 3 runs (9 atoms): from 11 s (81 k-points, spin-polarised) to 48 s (1,029 k-points, spin-polarised) on 4 vCPUs (Intel Xeon), summing to 79 s.", "PBEsol relaxation (9 atoms, 320 k-points, 6 steps): 34 s on 4 vCPUs (Intel Xeon).", "Together these used 7.5 vCPU-minutes."]}}